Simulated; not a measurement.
{"formula": "Ac3Si2S8I", "space_group": "C2/c", "property": "point defect", "of": {"defect": "S on Si's site"}, "method": {"name": "HSE06 supercell at one k-point, with the atoms held where r²SCAN+rVV10 left them after a search in PBEsol, and corrected for its size", "program": "VASP 6.6.1, with our DFT code for the band gap and the permittivities, and pydefect 0.10.1 for the correction", "known_error": "This sort of defect wasn't checked systematically, but donors' levels deeper than 0.1 eV were 0.3 eV from measured ones on average, and anion vacancies' 0.5 eV; it binds localised holes less deeply than our study in r²SCAN, by up to 2 eV in the widest gaps."}, "notes": ["Charges from +2 to −4 were calculated, in a supercell of 84 atoms whose images lie 11.1 Å apart. There, at one mean-value k-point, away from Γ, VASP relaxed 28 defect structures with PBEsol, and then, with r²SCAN+rVV10, the best at each charge that the defect held. A relaxation stops, often at its first step in the second functional, once it is predicted to gain under 4 meV more in the first or 8 meV in the second, and that gain is counted. One that runs out of steps may have up to 50 meV left. The size correction (after Kumagai and Oba) uses a static permittivity of 10.8 to 12.1 by axis.", "Only the nearest neighbours are listed, so longer bonds may be left out.", "The remaining notes are on the crystal's structure and ground state.", "The gap in r²SCAN+rVV10 is typically 20 to 30% too narrow, by our tests."], "caution": "Some of these results are doubtful; see the notes after them.", "values": {"host_band_gap_eV": 4.01, "stable_charges": [2, 1, 0, -2, -4], "transition_levels": [{"charges": "+2/+1", "above_valence_band_eV": 1.28, "below_conduction_band_eV": 2.73}, {"charges": "+1/0", "above_valence_band_eV": 1.3, "below_conduction_band_eV": 2.71}, {"charges": "0/-2", "above_valence_band_eV": 1.9, "below_conduction_band_eV": 2.11}, {"charges": "-2/-4", "above_valence_band_eV": 2.59, "below_conduction_band_eV": 1.42}]}, "structure": {"cell": {"a": 16.533, "b": 8.113, "c": 11.149, "beta": 98.15}, "sites": [["Ac", "4e", 0, 0.0891, 0.25], ["Ac", "8f", 0.1953, 0.3831, 0.6782], ["Si", "8f", 0.1599, 0.0374, 0.0304], ["S", "8f", 0.0702, 0.1467, 0.5416], ["S", "8f", 0.1457, 0.2379, 0.1461], ["S", "8f", 0.1515, 0.1042, 0.8459], ["S", "8f", 0.2223, 0.4313, 0.4146], ["I", "4e", 0, 0.5155, 0.25]], "relaxed_in": "r²SCAN+rVV10", "starting_structure": "a guess, made by putting other elements into another crystal's structure, and relaxing or resizing it with learned potentials"}, "ground_state": {"method": "r²SCAN+rVV10", "program": "our DFT code", "energy_above_hull_meV_per_atom": 0, "magnetic_order": "none"}, "notes_on_the_results": {"notes": ["VASP then ran HSE06 on eight of the defect's structures and on the perfect cell, with the atoms held. Those are the states that were stable in r²SCAN or might become so, and the hybrid hasn't tested any other charge. The valence-band top is the perfect cell's highest level, moved by r²SCAN's step from its k-point to the true top, and the gap of 4.0 eV is HSE06's by our DFT code. These values leave out spin–orbit coupling, which narrows the ground state's gap by 0.08 eV.", "As the Fermi level rises through the gap, the defect's charge goes from +2 to +1, then 0, then −2, then −4. (+2/+1) lies 1.28 eV above the valence-band top and 2.73 eV below the conduction-band bottom. (+1/0) lies 1.30 eV above the valence-band top and 2.71 eV below the conduction-band bottom. (0/−2) lies 1.90 eV above the valence-band top and 2.11 eV below the conduction-band bottom. It takes more than one electron at once (negative U), and there the charge −1 lies 0.15 eV higher. (−2/−4) lies 2.59 eV above the valence-band top and 1.42 eV below the conduction-band bottom. It takes more than one electron at once (negative U), and there the charge −3 lies 0.24 eV higher.", "Counting from the valence-band top, the study from r²SCAN+rVV10's energies, in the same gap, has (+2/+1) at 1.18 eV; (+1/0) at 1.29 eV; (0/−1) at 1.86 eV; (−1/−2) at 1.95 eV; (−2/−4) at 2.51 eV. That study's energy at a charge of −1 isn't plain r²SCAN's, whose self-interaction tends to spread a carrier. The trapped hole's energy is taken from its orbital, as calculated in the same structure without that carrier.", "At a charge of +2, it has 4 S at 2.01 to 2.05 Å, where Si had 4 S at 2.11 to 2.14 Å. At a charge of +1, with one unpaired electron and 50% of the atoms' spin on one S, it has 4 S at 2.05 to 2.39 Å, where Si had 4 S at 2.11 to 2.14 Å. At a charge of 0, it has 4 S at 2.09 to 2.51 Å, where Si had 4 S at 2.11 to 2.14 Å. At a charge of −2, it has 2 S at 2.06 to 2.12 Å, where Si had 4 S at 2.11 to 2.14 Å (of which 2 S are now 2.97 to 3.13 Å away), and lies 1.2 Å off the site, and one S atom has moved 1.3 Å away from the defect's site. At a charge of −4, it has 1 S at 2.09 Å, where Si had 4 S at 2.11 to 2.14 Å (of which 3 S are now 3.29 to 3.76 Å away), and lies 1.9 Å off the site, and one S atom has moved 1.7 Å away from the defect's site.", "With self-interaction taken out, the study in r²SCAN traps a hole 1.95 eV from the valence-band top, at a charge of −1. Methods can differ by half an eV or more on such a carrier, even on one structure.", "The charge +1 is stable by only 0.01 eV, which is within this method's error, so it may not be stable at all. HSE06 often makes so wide a gap too narrow, by a few tenths of an eV or, in the widest, by over 2 eV, so levels may lie further from one edge or both than is given, and one just inside the true gap may be missed."]}, "run_times": {"this_property": ["Our DFT code, r²SCAN single point (28 atoms, 18 k-points): 1.7 min on 4 vCPUs (Intel Xeon).", "Our DFT code, r²SCAN single point (28 atoms, 64 k-points): 20 s on 16 vCPUs (AMD EPYC).", "Our DFT code, r²SCAN single point with band energies, 4 runs (28 atoms): from 19 s (18 k-points, bands at 24 k-points) to 1.9 min (18 k-points, bands at 50 k-points) on 16 vCPUs, summing to 3.4 min.", "Our DFT code, HSE06 single point with band energies (28 atoms, 9 k-points, bands at 1 k-point): 5.7 min on 32 vCPUs (Intel Xeon).", "Our DFT code, r²SCAN DFPT Γ-point phonons, permittivity and Born charges with their ground state (28 atoms, 18 k-points, 144-point k-mesh for the field's response in a reduced basis): 85 min on 16 vCPUs (Intel Xeon).", "pydefect, finite-size charge corrections, 42 runs: 2 to 8 s each on 4 vCPUs, summing to 2.0 min.", "Its runs, timed or not, include those on the perfect crystal, and the semilocal search for the defect's structures."]}}